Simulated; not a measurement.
{"formula": "KHF2", "space_group": "I4/mcm", "property": "relaxed structure and ground state", "method": {"name": "vdW-DF3-opt2", "program": "VASP 6.6.1", "in_general": "The crystal is relaxed with density functional theory in VASP, a plane-wave PAW code, using vdW-DF3-opt2, a nonlocal van der Waals functional, with spin. DFT starts from a learned potential's guess (PET-MAD or PET-OMat) where that lies near the starting structure, and from the starting structure too where the guess goes far. A few collinear magnetic orders are tried wherever a moment survives, and the relaxation keeps the starting symmetry unless such an order lowers it. All this is at 0 K, for perfectly ordered crystals, without zero-point energy, spin–orbit coupling or a Hubbard U. VASP gives the energies, forces and stresses, and our own optimiser moves the atoms and the cell, with the stress corrected for the finite cutoff."}, "values": {"volume_Å3_per_atom": 13.27, "density_g_per_cm3": 2.44, "formation_energy_eV_per_atom": -2.384, "band_gap_eV": 7.03, "least_direct_gap_eV": 7.09, "magnetic_order": "none"}, "structure": {"cell": {"a": 5.626, "c": 6.707}, "sites": [["K", "4a", 0, 0, 0.25], ["H", "4d", 0, 0.5, 0], ["F", "8h", 0.1446, 0.6446, 0]], "relaxed_in": "vdW-DF3-opt2", "starting_structure": "a measured one from the Crystallography Open Database", "before_relaxation": {"space_group": "I4/mcm", "cell": {"a": 5.67, "c": 6.81}, "sites": [["K", "4a", 0, 0, 0.25], ["H", "4d", 0, 0.5, 0], ["F", "8h", 0.1408, 0.6408, 0]]}}, "measured": ["Measured at an unlisted temperature: a = 5.670 Å and c = 6.810 Å (Peterson and Levy, The Journal of Chemical Physics, 1952; COD 1009029). The relaxed volume is 3.0% smaller. In the measured cell, the relaxed fractional coordinates put every atom within 0.03 Å of its measured place."], "notes_on_the_results": {"notes": ["Relaxed KHF₂: space group I4/mcm, 8 atoms in the primitive cell, 13.27 Å³ per atom, 2.44 g/cm³", "Neighbours: K has 8 F at 2.73 Å [KF₈ square antiprism]. H has 2 F at 1.15 Å (180° apart). F has 1 H at 1.15 Å and 4 K at 2.73 Å. The shortest K–K distance is 3.35 Å.", "Formation energy: −2.384 eV per atom, from bcc K (space group Im-3m), H₂ molecules and F₂ molecules.", "Magnetism: no moments survive from a start with parallel spins.", "Band gap (vdW-DF3-opt2): 7.03 eV, indirect, from the zone-boundary point k = (0, 0, 1) to Γ. The least direct gap is 7.09 eV, at Γ. Here k is in the reciprocal axes of the conventional cell."]}, "run_times": {"this_calculation": ["VASP, vdW-DF3-opt2 single point, 2 runs (8 atoms): 25 s (75 k-points, spin-polarised, light settings) and 36 s (192 k-points) on 16 vCPUs (AMD EPYC).", "The learned potential PET-OMat, finite-difference Hessian to precondition DFT's relaxation (8 atoms): 14 s on 4 vCPUs (AMD EPYC).", "VASP, vdW-DF3-opt2 relaxation (8 atoms, 75 k-points, 3 steps): 59 s on 16 vCPUs (AMD EPYC).", "VASP, vdW-DF3-opt2 single point with band energies (8 atoms, 5×5×5 k-mesh, bands at 65 k-points): 51 s on 16 vCPUs (Intel Xeon).", "Together these used 47 vCPU-minutes."]}}